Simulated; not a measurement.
{"formula": "TiCo4Si2", "space_group": "P4_2/mnm", "property": "Bader charges", "method": {"name": "r²SCAN, with Bader's analysis of the density", "program": "our DFT code", "known_error": "In our tests on over 100 crystals, our DFT code's and VASP's mean charges of an element differed by 0.01 e in the median, and by about 0.3 e at most, in perchlorates, where our DFT code's match a calculation with all the electrons."}, "notes": ["A Bader charge is not an oxidation state: in a salt it's usually smaller, and in an alloy it also counts how the atoms share the space.", "Our own script averages the atoms' charges, and gives any maximum of the density on a bond between two like atoms of a non-metal or metalloid to those atoms.", "Electrons between the atoms, as in an electride, count as an atom's unless the density has a maximum there.", "The remaining notes are on the crystal's structure and ground state.", "r²SCAN puts the magnetic metals Cr, Fe and Co too low in energy beside many of their compounds, so one that has been made can seem unstable, most of all where that element is among its competing phases.", "r²SCAN can give a metal moments that are too large, or that the real one lacks, and can choose the wrong order."], "structure": {"cell": {"a": 6.702, "c": 3.759}, "sites": [["Ti", "2a", 0, 0, 0], ["Co", "8i", 0.1506, 0.5968, 0], ["Si", "4f", 0.2872, 0.2872, 0]], "relaxed_in": "r²SCAN", "starting_structure": "a guess, made by putting other elements into a structure that a learned potential had relaxed, and scaling its cell"}, "values": {"mean_charges_e": {"Ti": 1.47, "Co": -0.27, "Si": -0.19}, "mean_basin_volumes_Å3": {"Ti": 10.4, "Co": 11.7, "Si": 13.7}}, "ground_state": {"method": "r²SCAN", "program": "our DFT code", "energy_above_hull_meV_per_atom": 145, "magnetic_order": "ferromagnetic"}, "run_times": {"this_property": ["Our DFT code, r²SCAN single point with Bader charges (14 atoms, 504 k-points, spin-polarised): 44 s on 16 vCPUs (Intel Xeon)."]}}